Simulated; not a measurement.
{"formula": "ScSbSe3", "space_group": "P2_1/m", "property": "Bader charges", "method": {"name": "r²SCAN+rVV10, with Bader's analysis of the density", "program": "our DFT code", "known_error": "In our tests on over 100 crystals, our DFT code's and VASP's mean charges of an element differed by 0.01 e in the median, and by about 0.3 e at most, in perchlorates, where our DFT code's match a calculation with all the electrons."}, "notes": ["Sites are numbered by element in the order of the structure's list, and are given only where an element's atoms differ by 0.05 e or more.", "A Bader charge is not an oxidation state: in a salt it's usually smaller, and in an alloy it also counts how the atoms share the space.", "Our own script averages the atoms' charges, and gives any maximum of the density on a bond between two like atoms of a non-metal or metalloid to those atoms.", "The values leave out spin–orbit coupling.", "The remaining notes are on the crystal's structure and ground state.", "Without spin–orbit coupling, a narrow gap in r²SCAN+rVV10 of a compound of Sb, Te, Hg or Tl can be too wide as well as too narrow."], "structure": {"cell": {"a": 7.007, "b": 3.888, "c": 9.657, "beta": 89.95}, "sites": [["Sc", "2e", 0.0687, 0.25, 0.3262], ["Sb", "2e", 0.4195, 0.25, 0.7017], ["Se", "2e", 0.0876, 0.25, 0.8322], ["Se", "2e", 0.3969, 0.25, 0.1588], ["Se", "2e", 0.7771, 0.25, 0.5095]], "relaxed_in": "r²SCAN+rVV10", "starting_structure": "a calculated one from the Alexandria database"}, "values": {"mean_charges_e": {"Sc": 1.79, "Sb": 1.03, "Se": -0.94}, "charges_of_unlike_sites_e": {"Se1": -0.93, "Se2": -0.74, "Se3": -1.14}, "mean_basin_volumes_Å3": {"Sc": 11.0, "Sb": 22.4, "Se": 32.7}}, "ground_state": {"method": "r²SCAN+rVV10", "program": "our DFT code", "energy_above_hull_meV_per_atom": 27, "magnetic_order": "none"}, "run_times": {"this_property": ["Our DFT code, r²SCAN+rVV10 single point with Bader charges (10 atoms, 144 k-points): 22 s on 4 vCPUs (AMD EPYC)."]}}